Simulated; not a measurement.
{"formula": "Bi2Fe4O9", "space_group": "Pbam", "property": "relaxed structure and ground state", "method": {"name": "r²SCAN0", "program": "dft", "in_general": "The crystal is relaxed with density functional theory in a plane-wave PAW code, using r²SCAN0, a hybrid of r²SCAN with a quarter of exact exchange, with spin. DFT starts from a learned potential's guess (PET-MAD or PET-OMat) where that lies near the starting structure, and from the starting structure too where the guess goes far. A few collinear magnetic orders are tried wherever a moment survives, and the relaxation keeps the starting symmetry unless such an order lowers it. All this is at 0 K, for perfectly ordered crystals, without zero-point energy, spin–orbit coupling, a Hubbard U or long-range dispersion forces. Here r²SCAN relaxes each crystal first and searches its magnetic orders. r²SCAN0 then relaxes it again on a coarser k-mesh, and its energy is corrected to the usual mesh by the change that r²SCAN shows between the two. In HSE06, where we tested it, that leaves an error of about 2 meV per atom in an insulator, and up to 20 in a metal. Where both functionals give a crystal no moments and a gap of over 0.15 eV, and r²SCAN shows that the coarser mesh displaces its structure, that is corrected in the same way.", "caveats": ["Spin–orbit coupling, which is left out, may narrow this gap. In our tests on 266 insulators with bismuth, pooled over methods from PBE and r²SCAN to hybrids and G₀W₀, it took 0.45 eV off the gap in the median, and up to 1.7."]}, "caution": "Some of these results are doubtful; see the notes after them.", "values": {"volume_Å3_per_atom": 13.4, "density_g_per_cm3": 6.49, "formation_energy_eV_per_atom": -1.777, "band_gap_eV": 5.06, "least_direct_gap_eV": 5.08, "magnetic_order": "antiferromagnetic", "net_spin_moment_μB_per_formula_unit": 0.0, "largest_atomic_spin_moment_μB": 4.07}, "structure": {"cell": {"a": 8.011, "b": 8.382, "c": 5.988}, "sites": [["Bi", "4g", 0.1801, 0.3254, 0], ["Fe", "4e", 0, 0, 0.2592], ["Fe", "4h", 0.148, 0.6637, 0.5], ["O", "2d", 0, 0.5, 0.5], ["O", "4g", 0.1482, 0.0714, 0], ["O", "4h", 0.1334, 0.0936, 0.5], ["O", "8i", 0.1325, 0.7947, 0.2416]], "relaxed_in": "r²SCAN0", "starting_structure": "a measured one from the Crystallography Open Database", "before_relaxation": {"space_group": "Pbam", "cell": {"a": 7.905, "b": 8.428, "c": 6.005}, "sites": [["Bi", "4g", 0.1761, 0.3285, 0], ["Fe", "4e", 0, 0, 0.257], ["Fe", "4h", 0.149, 0.666, 0.5], ["O", "2d", 0, 0.5, 0.5], ["O", "4g", 0.143, 0.085, 0], ["O", "4h", 0.137, 0.082, 0.5], ["O", "8i", 0.127, 0.802, 0.243]]}}, "measured": ["Measured at an unlisted temperature: a = 7.905 Å, b = 8.428 Å and c = 6.005 Å (Niizeki and Wachi, Zeitschrift für Kristallographie 127, 173, 1968; COD 9008148). The relaxed volume is 0.5% larger. In the measured cell, the relaxed fractional coordinates put every atom within 0.13 Å of its measured place."], "notes_on_the_results": {"notes": ["Relaxed Bi₂Fe₄O₉: space group Pbam, 30 atoms in the primitive cell, 13.40 Å³ per atom, 6.49 g/cm³", "Neighbours: Bi has 4 O (2 at 2.10, 1 at 2.14 and 1 at 2.48 Å) [BiO₄, all to one side, with angles of 73, 87, 88 and 153°]. Fe1 has 6 O (2 at 1.96, 2 at 2.02 and 2 at 2.04 Å) [FeO₆ octahedron, angles 81 to 97°]. Fe2 has 4 O (1 at 1.81, 1 at 1.85 and 2 at 1.90 Å) [FeO₄ tetrahedron, angles 104 to 113°]. O1 has 2 Fe at 1.81 Å (180° apart). O2 has 2 Fe at 2.04 Å and 2 Bi at 2.14 and 2.48 Å. O3 has 3 Fe (1 at 1.85 and 2 at 1.96 Å). O4 has 2 Fe at 1.90 and 2.02 Å and 1 Bi at 2.10 Å. The shortest Fe–Fe distance is 2.88 Å and Bi–Fe 3.33 Å.", "DFT ends in this structure both from the starting structure and from a learned potential's guess. Those two relaxations were in r²SCAN, from whose result r²SCAN0 went on.", "Formation energy: −1.777 eV per atom, from rhombohedral Bi (space group R-3m), ferromagnetic bcc Fe (space group Im-3m) and O₂ molecules.", "Magnetism: antiferromagnetic, with no net moment. Spins are parallel out to 2.88 Å, and opposed in all of the Fe1–Fe1 pairs at 3.10 Å and in half of the Fe1–Fe2 pairs at 3.38 Å. The pairs that O bridges at over 140° are Fe–O–Fe at 3.63 Å (180°), all opposed. The moments within atomic spheres, whose radii are about 0.4 of each atom's shortest bond and so grow with it, are Fe1 ±4.07; Fe2 ±3.82; O3 ±0.06; O4 ±0.18 and ±0.03 μB. r²SCAN searched the magnetic orders from 46 collinear starts, and its best with opposed spins was then relaxed in r²SCAN0, as were parallel spins. In r²SCAN0 it lies 143 meV per Fe below them. In r²SCAN itself, the best order with opposed spins lies 284 meV per Fe below parallel spins.", "This order shifts atoms by up to 0.01 Å, which is averaged out in the structure above.", "r²SCAN had relaxed the crystal to 13.55 Å³ per atom.", "Band gap (r²SCAN0): 5.06 eV, indirect. The least direct gap is 5.08 eV. That is in the zone of the magnetic cell, which is twice as large as the crystal's primitive cell and folds its bands. Spin–orbit coupling, which is left out, may narrow this gap. In our tests on 266 insulators with bismuth, pooled over methods from PBE and r²SCAN to hybrids and G₀W₀, it took 0.45 eV off the gap in the median, and up to 1.7. On this structure r²SCAN's gap is 1.59 eV, and its least direct gap is 1.60 eV."]}, "run_times": {"this_calculation": ["The learned potential PET-OMat, first guess at the structure, which DFT may not use (30 atoms): 10 s on 4 vCPUs (AMD EPYC).", "r²SCAN single point, 22 runs: from 9 s (30 atoms, 36 k-points, light settings) to 2.6 min (30 atoms, 36 k-points, spin-polarised, light settings) on 4 vCPUs, summing to 17 min.", "r²SCAN single point, 30 runs (spin-polarised): from 8 s (30 atoms, 36 k-points, light settings) to 3.3 min (60 atoms, 75 k-points) on 16 vCPUs, summing to 14 min.", "r²SCAN single point, 6 runs (60 atoms, spin-polarised, light settings): from 3 s to 4 s (both of those: 18 k-points) on one H100 GPU, summing to 21 s.", "r²SCAN relaxation, 2 runs (54 k-points, spin-polarised): 36 s (30 atoms, 6 steps) and 2.1 min (60 atoms, 2 steps) on 16 vCPUs (Intel Xeon).", "r²SCAN relaxation, 3 runs (spin-polarised, 6 steps): from 33 s (30 atoms, 24 k-points) to 2.4 min (60 atoms, 16 k-points) on 4 vCPUs, summing to 5.3 min.", "r²SCAN relaxation (60 atoms, 24 k-points, spin-polarised, 8 steps): 9 s on one H100 GPU.", "r²SCAN0 single point (60 atoms, 4 k-points, spin-polarised): 53 s on 32 vCPUs (AMD EPYC).", "r²SCAN0 single point (30 atoms, 8 k-points, spin-polarised): 59 s on 16 vCPUs (AMD EPYC).", "PBEsol+U single point (60 atoms, 4 k-points, spin-polarised): 7 s on 16 vCPUs (AMD EPYC).", "PBEsol+U single point (30 atoms, 8 k-points, spin-polarised): 17 s on 4 vCPUs (Intel Xeon 6975P-C).", "r²SCAN0 single point (60 atoms, 4 k-points, spin-polarised): 5.3 min on 32 vCPUs (AMD EPYC).", "r²SCAN0 single point (30 atoms, 8 k-points, spin-polarised): 4.3 min on 16 vCPUs (Intel Xeon).", "r²SCAN0 relaxation (60 atoms, 4 k-points, spin-polarised, 7 steps): 3.2 min on 32 vCPUs (AMD EPYC).", "r²SCAN0 relaxation (30 atoms, 8 k-points, spin-polarised, 6 steps): 2.0 min on 16 vCPUs (AMD EPYC).", "r²SCAN single point with band energies, 2 runs (60 atoms, 75 k-points, spin-polarised): 2.1 min (bands at 26 k-points) and 4.9 min (bands at 40 k-points) on 16 vCPUs.", "r²SCAN0 single point with band energies (60 atoms, 6 k-points, bands at 1 k-point, spin-polarised): 2.1 min on 32 vCPUs (AMD EPYC).", "Together these used 16 vCPU-hours and 30 s of an H100."]}}